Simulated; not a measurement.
{"formula": "C7H15BrN2O", "space_group": "P2_1", "property": "Bader charges", "method": {"name": "r²SCAN+rVV10, with Bader's analysis of the density", "program": "our DFT code", "known_error": "In our tests on over 100 crystals, our DFT code's and VASP's mean charges of an element differed by 0.01 e in the median, and by about 0.3 e at most, in perchlorates, where our DFT code's match a calculation with all the electrons."}, "notes": ["Sites are numbered by element in the order of the structure's list, and are given only where an element's atoms differ by 0.05 e or more.", "A Bader charge is not an oxidation state: in a salt it's usually smaller, and in an alloy it also counts how the atoms share the space.", "Our own script averages the atoms' charges, and gives any maximum of the density on a bond between two like atoms of a non-metal or metalloid to those atoms.", "The remaining notes are on the crystal's structure and ground state.", "In a crystal of molecules, the gap in r²SCAN+rVV10 was typically 35 to 45% narrower than by G₀W₀ in our tests."], "structure": {"cell": {"a": 7.44, "b": 9.004, "c": 7.815, "beta": 106.33}, "sites": [["C", "2a", 0.0652, -0.0064, 0.2534], ["C", "2a", 0.083, 0.844, 0.1914], ["C", "2a", 0.0932, 0, 0.4573], ["C", "2a", 0.2583, 0.9382, 0.8583], ["C", "2a", 0.2917, 0.9531, 0.5514], ["C", "2a", 0.3723, 0.1679, 0.7575], ["C", "2a", 0.4332, 0.4479, 0.1946], ["H", "2a", 0.0756, 0.5344, 0.8135], ["H", "2a", 0.0671, 0.1161, 0.4856], ["H", "2a", 0.1587, 0.4462, 0.5431], ["H", "2a", 0.1181, 0.985, 0.8184], ["H", "2a", 0.1666, 0.0656, 0.2159], ["H", "2a", 0.2529, 0.8183, 0.8399], ["H", "2a", 0.2301, 0.2107, 0.7211], ["H", "2a", 0.3011, 0.8319, 0.5533], ["H", "2a", 0.3315, 0.9669, 0.9956], ["H", "2a", 0.3538, 0.4993, 0.2765], ["H", "2a", 0.3879, 0.9979, 0.4816], ["H", "2a", 0.377, 0.4813, 0.0558], ["H", "2a", 0.4352, 0.3275, 0.2081], ["H", "2a", 0.4495, 0.2125, 0.6695], ["H", "2a", 0.4437, 0.1961, 0.8953], ["O", "2a", 0.0331, 0.4043, 0.4915], ["N", "2a", 0.0949, 0.724, 0.1431], ["N", "2a", 0.3685, 0.0023, 0.7425], ["Br", "2a", 0.408, 0.5623, 0.7151]], "relaxed_in": "r²SCAN+rVV10", "starting_structure": "a measured one from the Crystallography Open Database"}, "values": {"mean_charges_e": {"C": 0.35, "H": 0.12, "O": -1.17, "N": -1.18, "Br": -0.74}, "charges_of_unlike_sites_e": {"C1": 0.07, "C2": 0.94, "C3": 0.57, "C4": 0.21, "C5": 0.21, "C6": 0.24, "C7": 0.21, "H1": 0.11, "H2": 0.06, "H3": 0.59, "H4": 0.09, "H5": 0.1, "H6": 0.09, "H7": 0.08, "H8": 0.1, "H9": 0.08, "H10": 0.08, "H11": 0.1, "H12": 0.08, "H13": 0.09, "H14": 0.07, "H15": 0.08, "N1": -1.32, "N2": -1.04}, "mean_basin_volumes_Å3": {"C": 8.6, "H": 5.9, "O": 17.0, "N": 16.3, "Br": 40.8}}, "ground_state": {"method": "r²SCAN+rVV10", "program": "our DFT code", "energy_above_hull_meV_per_atom": 178, "magnetic_order": "none"}, "notes_on_the_results": {"notes": ["The basins leave out 5% of the cell, where the density is under 0.001 electrons per bohr³."]}, "run_times": {"this_property": ["Our DFT code, r²SCAN+rVV10 single point with Bader charges (52 atoms, 80 k-points): 33 s on 16 vCPUs (AMD EPYC)."]}}